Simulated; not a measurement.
{"formula": "RbMnScS3", "space_group": "Cmcm", "property": "magnetic ordering temperature, exchange couplings and magnons", "method": {"name": "r²SCAN linear response, with a classical Monte Carlo", "program": "The DFT code and UppASD 6.0.2", "known_error": "On insulators it came within a fifth of the measured ordering temperature for 10 of 16 in our first test, but within a quarter for only 3 of 11 in a second, where it gave 0.5 to 5 times the measured one."}, "notes": ["The spins are turned slightly, with all the electrons free to relax, and the energy is mapped on E = −Σ J e·e over pairs of unit vectors, so a positive J favours parallel spins.", "The response is on a k-mesh of 45 points, with 252 empty bands and a smearing of 0.05 eV.", "The Curie–Weiss temperature is much rougher than an ordering temperature, and can have the wrong sign where couplings compete.", "A coupling's neighbours are the number of such pairs that an atom of its first site has, on average.", "With the same couplings, quantum spins S would have mean-field and Curie–Weiss temperatures (S + 1)/S times as large as these classical ones.", "For Cr, Mn, Fe and Ni, r²SCAN's couplings are about 1.1 to 1.7 times too strong (judging by Alaei et al., arXiv:2504.15764). Classical spins order too low, which partly hides that in the temperature.", "The remaining notes are on the crystal's structure and ground state.", "r²SCAN can choose the wrong magnetic order, or give one to a crystal that really has none."], "caution": "Some of these results are doubtful; see the notes after them.", "structure": {"cell": {"a": 3.856, "b": 14.791, "c": 10.185}, "sites": [["Rb", "4c", 0, 0.2603, 0.25], ["Mn", "4c", 0, 0.5387, 0.25], ["Sc", "4a", 0, 0, 0], ["S", "4c", 0, 0.9456, 0.25], ["S", "8f", 0, 0.385, 0.5503]], "relaxed_in": "r²SCAN", "starting_structure": "a calculated one from the Alexandria database"}, "values": {"neel_temperature_K": 169, "mean_field_temperature_K": 384, "curie_weiss_temperature_K": -496, "model_keeps_the_order": true, "magnon_bandwidth_meV": 48, "fastest_magnon_speed_km_per_s": 28, "mean_spins_with_what_they_induce_μB": {"Mn": 4.84}, "chief_couplings": [{"pair": "Mn–Mn", "distance_Å": 3.86, "neighbours": 2, "spins": "opposed", "J_meV": -34.8}, {"pair": "Mn–Mn", "distance_Å": 5.22, "neighbours": 2, "spins": "parallel", "J_meV": -7.9}, {"pair": "Mn–Mn", "distance_Å": 6.49, "neighbours": 4, "spins": "opposed", "J_meV": -11.0}, {"pair": "Mn–Mn", "distance_Å": 8.29, "neighbours": 4, "spins": "half opposed", "J_meV": -0.14}]}, "ground_state": {"method": "r²SCAN", "program": "dft", "energy_above_hull_meV_per_atom": 17, "magnetic_order": "antiferromagnetic"}, "notes_on_the_results": {"notes": ["In this calculation it is an insulator.", "All of one atom's couplings add up to: Mn +99.2 meV. In such a sum each counts as positive where it favours this order. The model fades them out between 7 and 14 Å, and each sum is of the faded ones, though the chief couplings are given whole. In the model, parallel spins lie 114 meV per spin above this order, with the structure held.", "In the model this order is stable against every small turn, so no spiral, canting or other order lies lower.", "In one direction its order has next to no stiffness, since its layers or chains are hardly coupled or since couplings cancel, and a lone layer or chain of such spins never quite orders. So the Monte Carlo's figure is only an estimate: the temperature at which the order spreads across the finite sample that was simulated, or across one of its layers. Whether and where the real crystal orders would depend on its anisotropy and on quantum fluctuations, which are left out.", "The magnons are from linear spin-wave theory without anisotropy. The long waves' speed in the slowest direction couldn't be settled.", "The remaining notes are on the crystal's structure and ground state.", "Without a U, the gap in r²SCAN of a compound with moments on an open d shell can be several times too narrow."]}, "run_times": {"this_property": ["r²SCAN single point (24 atoms, 36 k-points, spin-polarised, light settings): 14 s on 16 vCPUs (Intel Xeon).", "r²SCAN single point with exchange couplings (24 atoms, 45 k-points, spin-polarised): 17 min on 16 vCPUs (Intel Xeon).", "UppASD, classical Heisenberg Monte Carlo temperature scan with the model's ground state and spin waves (4 spins and 164 couplings per cell, supercells of some thousands of spins): 44 s on 16 vCPUs (AMD EPYC).", "Together these used 4.8 vCPU-hours."]}}